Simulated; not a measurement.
{"material": "Pm-3m BaZrO₃(100) on P-6m2 WN(10-10)", "what": "A dielectric film's permittivity, and the inverse capacitance of its ideal interface, calculated in r²SCAN+rVV10", "check_against_measurements": "The interface capacitance from this method failed its check against measurements, so it is only an ideal, abrupt interface's and shouldn't be taken for a real device's. On six measured capacitors it did worse than guessing, being about 60 m²/F too low for two of amorphous Al₂O₃, for which sapphire stood in, and from 7 too low to 9 too high for the others. The permittivities were far better than guessing, but also missed the bars that were set beforehand: the static one through a few crystals with soft modes, and the electronic one narrowly.", "cell": {"method": "Both lattices are from r²SCAN+rVV10 in VASP, and the electrode is strained to fit the film. This is the pair's smallest fit, whose faces needn't be those that would grow. The learned potential PET-MAD, with D3's dispersion, relaxed 32 placings and chose the endings and how the two lie. r²SCAN+rVV10 in our DFT code then relaxed the stack to 0.01 eV/Å, within any symmetry that it nearly had, and with the electrode's last 3 Å held where that potential left it. The DFT runs have no spin. It wasn't searched for unstable modes, and nothing tests whether the two would react.", "film": {"bulk_lattice_lengths_A": [4.195, 4.195, 4.195], "atoms": 30, "thickness_between_outer_atoms_A": 23.4, "plane_at_the_interface_before_relaxing": "1 Zr and 2 O"}, "electrode": {"bulk_lattice_lengths_A": [2.845, 2.845, 2.888], "atoms": 16, "thickness_between_outer_atoms_A": 7.7, "plane_at_the_interface_before_relaxing": "2 N", "strain_in_the_plane": "+4.3% and +2.7%"}, "shortest_distance_across": "2.20 Å, from the electrode's N to the film's Zr"}, "definitions": "The permittivity is along the film's normal. For a film of thickness t, 1/C per area is t/(ε ε₀) plus this one interface's inverse capacitance, and a capacitor's other interface adds its own. t counts from where the film would begin if all its atoms had the density of its middle, and each Å by which that plane is moved into the film adds 11.29/ε m²/F. A negative value only means that the film acts thinner than t. The added oxide thickness is the same quantity in Å of SiO₂. The electrode's imperfect screening is included. A small part of that, the Fermi level's rise within its bands, was worked out from its levels outside the program. Here t counts from 0.91 Å above the electrode's highest atom. Our DFT code's own output counts t from the input's dielectric_boundary, midway between the two sides, and lacks that small part, so it prints another value.", "with_relaxed_ions": {"method": "r²SCAN+rVV10, on 6×6 k-points with 0.15 eV of Gaussian smearing. A charged sheet over the film draws in 3×10¹² holes per cm², and the values come from a straight line through the potential's change in the film. The ions relax in its field, at 0 K, with the film free along its normal and in shear but clamped in its plane. Constant forces cancel those that the first relaxation left. Electrons were tried first, with frozen ions, and gave no value.", "program": "Our DFT code (PAW, 500 eV)", "known_error": "The permittivity was a median of 4% from measurements at room temperature, on 39 crystals, but four of the five measured above 30 came out 18 to 110% too high. The inverse capacitance failed its check, and in trials on about 40 stacks a thicker film, a tighter relaxation or an electrode's finer k-mesh moved it by up to 0.8 m²/F, but for one that then fell into another structure. Along one direction, this crystal's permittivity was 37% too high in a stack and 42% in the bulk.", "warnings": ["Some of these results are doubtful; see the notes after them."], "errors_from_the_lines_bend_and_any_leak_alone": {"permittivity": 0.8, "inverse_capacitance_m2_per_F": 0.05}, "static_permittivity": 48.9, "inverse_interface_capacitance_m2_per_F": 0.4, "added_oxide_thickness_A": 0.2, "notes_on_the_results": {"warnings": ["The gate stack's results may be inaccurate because the permittivity varies by 1.7% near the middle of the film. Use a thicker film of one material.", "So high a permittivity rests on a soft mode, and is very sensitive to the lattice and the temperature."]}}, "with_frozen_ions": {"method": "r²SCAN+rVV10, on 6×6 k-points with 0.15 eV of Gaussian smearing. A charged sheet over the film draws in 3×10¹² holes per cm², and the values come from a straight line through the potential's change in the film. The ions are frozen. Electrons were tried first, with frozen ions, and gave no value.", "program": "Our DFT code (PAW, 500 eV)", "known_error": "The permittivity was 5% too high on average, against 36 measured crystals. This inverse capacitance wasn't compared with measurements. A k-mesh twice as fine moved it by up to 0.3 m²/F on ten electrodes. VASP repeated it within 0.5 on five of the six stacks that had a value in both codes.", "errors_from_the_lines_bend_and_any_leak_alone": {"permittivity": 0.005, "inverse_capacitance_m2_per_F": 0.04}, "electronic_permittivity": 4.51, "inverse_interface_capacitance_m2_per_F": 1.3, "added_oxide_thickness_A": 0.5}, "bulk_crystal": {"method": "The dielectric response of the film's bulk crystal in r²SCAN+rVV10, along the film's normal, at 0 K and in a fixed cell", "program": "our DFT code", "known_error": "Against measurements, the electronic value was 5% too high on average (41 crystals). The static one was a median of 5% off (43), but up to 60% too high where a mode is soft, and over three times too high in rutile.", "pressure_at_this_lattice_GPa": -0.2, "static_permittivity": 50.1, "electronic_permittivity": 4.51}, "structure": {"about": "As relaxed above. The first 30 atoms are the film's.", "cell_in_the_plane_A": [[4.195, 0.0], [0.0, 4.195]], "symbols": "Ba O Zr O O Ba O Zr O O Ba O Zr O O Ba O Zr O O Ba O Zr O O Ba O Zr O O W N W N W N W N W N W N W N W N", "positions_A": "0.00 0.01 38.76; 2.10 2.10 38.91; 2.10 2.10 36.87; 4.19 2.10 36.84; 2.10 4.20 36.84; 0.00 4.20 34.69; 2.10 2.10 34.73; 2.10 2.10 32.64; 0.00 2.10 32.63; 2.10 0.01 32.63; 0.00 0.01 30.53; 2.10 2.10 30.53; 2.10 2.10 28.44; 0.00 2.10 28.44; 2.10 0.01 28.44; 0.00 0.01 26.34; 2.10 2.10 26.34; 2.10 2.10 24.25; 0.00 2.10 24.24; 2.10 0.01 24.25; 0.00 0.01 22.15; 2.10 2.10 22.15; 2.10 2.10 20.06; 0.00 2.10 20.02; 2.10 0.01 20.08; 0.00 0.01 17.93; 2.10 2.10 17.96; 2.10 2.10 15.89; 0.00 2.10 15.52; 2.10 0.01 16.10; 3.15 1.05 6.00; 3.15 3.15 6.62; 4.19 2.10 8.24; 4.19 0.01 9.11; 3.08 0.99 10.75; 3.24 3.04 11.47; 0.00 2.10 13.16; 4.19 0.01 13.67; 1.05 3.15 6.00; 1.05 1.05 6.62; 2.10 0.01 8.24; 2.10 2.10 9.11; 1.11 3.21 10.75; 0.95 1.16 11.47; 2.10 0.01 13.00; 2.10 2.10 13.69"}, "run_times": ["structure search with the learned potential PET-MAD and D3 (46 atoms): 105 s on 16 vCPUs (AMD EPYC).", "r²SCAN+rVV10 relaxation of the stack in our DFT code (46 atoms): 110 s on 16 vCPUs (AMD EPYC).", "r²SCAN+rVV10 gating of the stack with frozen ions in our DFT code, 2 runs (46 atoms): 142 to 161 s each on 16 vCPUs (AMD EPYC).", "r²SCAN+rVV10 gating of the stack with relaxed ions in our DFT code (46 atoms): 408 s on 16 vCPUs (AMD EPYC).", "r²SCAN+rVV10 dielectric response of the bulk crystal in our DFT code (5 atoms): 16 s on 16 vCPUs (AMD EPYC)."]}